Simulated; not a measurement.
{"formula": "CaFe(SO4)2", "space_group": "C2/m", "property": "band gap", "method": {"name": "HSE06, without phonons or spin–orbit coupling", "program": "dft", "known_error": "In our tests on 44 magnetic insulators of 3d metals, HSE06 missed the measured gap, mostly an edge of absorption, by 0.7 eV on average, and was usually too wide."}, "notes": ["Whether the gap is direct is judged in the zone of the magnetic cell, which is twice as large as the crystal's primitive cell and folds its bands.", "Excitations within a partly filled d shell can absorb light far below this gap.", "The remaining notes are on the crystal's structure and ground state.", "r²SCAN+U can choose the wrong magnetic order, or give one to a crystal that really has none.", "With a U, an order of the d orbitals can distort a crystal far more than it really does."], "values": {"band_gap_eV": 4.05, "gap_type": "direct", "least_direct_gap_eV": 4.05, "sizes_of_the_largest_moments_within_atomic_spheres_μB": {"Fe": 3.51}}, "structure": {"cell": {"a": 8.845, "b": 5.166, "c": 6.678, "beta": 91.41}, "sites": [["Ca", "2a", 0, 0, 0], ["Fe", "2c", 0, 0, 0.5], ["S", "4i", 0.3358, 0, 0.217], ["O", "4i", 0.18, 0, 0.2916], ["O", "4i", 0.3303, 0, 0.9977], ["O", "8j", 0.082, 0.2657, 0.7123]], "relaxed_in": "r²SCAN+U (U = 2.5 eV on Fe)", "starting_structure": "a calculated one from the Alexandria database"}, "ground_state": {"method": "r²SCAN+U", "program": "dft", "energy_above_hull_meV_per_atom": 59, "band_gap_eV": 3.29, "magnetic_order": "antiferromagnetic"}, "notes_on_the_results": {"notes": ["The remaining notes are on the crystal's structure and ground state.", "The crystal's relaxation began in space group P-3m1 with 12 atoms in the primitive cell, and didn't keep that symmetry."]}, "run_times": {"this_property": ["HSE06 single point with band energies (24 atoms, 24 k-points, bands at 4 k-points, spin-polarised): 63 s on 16 vCPUs (AMD EPYC)."]}}